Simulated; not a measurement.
{"formula": "AgInTe2", "space_group": "I-42d", "property": "the band gap in LAK, TASK, mTASK or HLE17, semilocal stand-ins for a hybrid", "method": {"name": "a meta-GGA made for gaps, starting from the crystal as relaxed in r²SCAN+rVV10", "program": "VASP 6.6.1", "settings": {"functional": "TASK"}, "run_in": "TASK", "in_general": "Each meta-GGA is self-consistent on the ground state's structure and magnetic order, without spin–orbit coupling. In our tests against measured gaps, mean errors for s–p semiconductors and wide-gap insulators were: TASK +0.1 and −0.5 eV, mTASK +0.4 and +0.5, LAK −0.2 and −2.4, HLE17 −0.3 and −1.7, and r²SCAN −0.6 and −2.5. All were low for oxides with empty d shells, and TASK averaged −0.7 in oxides and fluorides. VASP gives the levels, and our own scripts find the band edges. Any check in GPAW calls Libxc through a wrapper of our own for LAK and HLE17, and makes some of its PAW files afresh."}, "values": {"band_gap_in_TASK_in_eV": 1.07, "excess_of_the_least_direct_gap_over_the_band_gap_in_TASK_in_eV": 0}, "structure": {"cell": {"a": 6.481, "c": 12.74}, "sites": [["Ag", "4a", 0, 0, 0], ["In", "4b", 0, 0, 0.5], ["Te", "8d", 0.2459, 0.25, 0.125]], "relaxed_in": "r²SCAN+rVV10", "starting_structure": "a measured one from the Crystallography Open Database"}, "notes_on_the_results": {"notes": ["Band gap in TASK, by VASP, on the structure that r²SCAN+rVV10 gave: 1.07 eV, direct, at Γ.", "Band gap in r²SCAN+rVV10 itself, by our DFT code in the ground state: 0.56 eV, direct, at Γ."]}, "run_times": {"this_calculation": ["VASP, TASK ground state and band-edge search (8 atoms, 75 k-points): 3.4 min on 16 vCPUs (Intel Xeon)."]}}